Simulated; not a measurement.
{"material": "amorphous SiO₂/largely crystalline HfO₂ with an oxide layer of 75% Ca and 25% P", "family": "dipole layers between amorphous silica and largely crystalline hafnia", "design": {"dopant": "P", "codopant": "Ca", "share": 75}, "added_cations_1e14_per_cm2": {"Ca": 5.44, "P": 1.81}, "method": "Learned potentials made this structure. NEP89 quenched the two films, and PET-MAD relaxed them, and then, with every mass set to 25 u, melted the middle of the stack at 5000 K, held it at 3200 K for 4.5 ps, cooled it to 1400 K in 9 ps and then to 100 K, and relaxed it. r²SCAN at 500 eV (PAW, Γ point, dipole correction) then relaxed it for up to 12 steps, towards 0.12 eV/Å. Atoms tagged 0 stayed where the potentials put them, and those tagged 2 moved as one body. The undoped stacks' and crystalline oxides' values were calculated beforehand in the DFT code, with the same PAW files. A threshold shift is the vacuum step of a blank, which is the same stack with a layer of HfO₂, less this stack's. In trials with P alone, no chain of bonds joined the silica to the hafnia in 3 of 16 cells. The shift of such a cell is that of two separate faces with the oxide between them, and not of a bonded gate stack.", "check_against_measurements": "This method missed its check: for six elements, differences between mean shifts were 0.32 V off, where 0.25 was allowed and predicting no change gives 0.44. That supports a large change's direction, and not its size. The other quantities are unchecked. No measured shift was compared for Ca. No measured shift was compared for P.", "limits": "There is no silicon channel, gate metal or fixed charge, and the layer was put at the interface by hand. The potentials have no explicit long-range electrostatics. PET-MAD's energies favour large dipoles more than r²SCAN's do, so it probably exaggerates differences between layers. The slab's free faces can set its gap. The melt's height is fixed by an assumed volume for each oxide, which the added thickness mostly repeats.", "note": "This is one small glass. Its step scatters from glass to glass by 0.6 to 1.2 V, depending on the layer, so only the mean of many is a prediction. A state's shares are as the DFT code divides it among the atoms, and another division would give other shares.", "zero_of_the_shifts": "The blank only adds HfO₂ to HfO₂, which should shift nothing, yet its vacuum step lies 0.26 ± 0.05 V from that of the stack with no layer, for an unknown cause. So the zero of these shifts is unsure by about that much, and those from the blank were mostly more negative than the measured ones.", "threshold_shift_of_all_cells_V": {"mean": -0.69, "standard_error": 0.088, "cells": 128, "mean_from_the_stack_with_no_layer": -0.425}, "r2SCAN": {"vacuum_step_hafnia_less_silica_eV": 0.597, "slab_gap_eV": 3.614, "highest_filled_state_shares": {"Si": 0.0, "O": 0.95, "Hf": 0.05, "Ca": 0.0, "P": 0.0}, "lowest_empty_state_shares": {"Si": 0.27, "O": 0.69, "Hf": 0.01, "Ca": 0.03, "P": 0.0}, "threshold_shift_V": -2.123, "largest_force_left_eV_per_angstrom": 0.488, "dopants": {"Ca": {"effective_coordination_number": 5.27, "oxygen_bond_angstrom": 2.378, "share_of_its_oxygens_on_Si": 0.39, "share_of_its_oxygens_on_Hf": 0.64}, "P": {"effective_coordination_number": 3.94, "oxygen_bond_angstrom": 1.544, "share_of_its_oxygens_on_Si": 0.12, "share_of_its_oxygens_on_Hf": 0.62}}, "Si_O_Si_bridges": 44, "oxygens_on_one_Si": 8, "O_O_bonds": 0}, "structure_from_the_learned_potentials": {"cell_angstrom": [10.5, 10.5, 29.0], "elements": "Si Si O O Si O Si O Si Si O O O O O O Si O O Si O O Si O O O O O Si O O O O Si O O Si Si O O Si O Si Si O O Si Si O O O O O O Si O O O O O O O Si O O Si O Si Si O O Si O O O Hf Hf O Hf Hf O Hf Hf O O O O O O Hf O O O O O O O O O Hf Hf O O O Hf Hf O O O Hf O O O O Hf O Hf O O Hf Hf O Hf Hf Hf Hf O O O O O Hf O Hf O O O O O Hf O O O Hf O Ca P P Ca Ca O O Ca O O O O O Ca O Ca O O", "tags": "1010111100011110001000011011000000011001111000111010100111000110000100011122122211121221221112212221211211121222212111221211212111222211212111221111111111111111111", "positions_angstrom": [[0.537, 3.915, 11.947], [3.743, 7.962, 6.131], [1.228, 4.96, 14.667], [6.683, 7.696, 8.026], [0.047, 5.955, 14.074], [1.102, 7.63, 9.541], [7.67, 10.34, 12.741], [2.733, 5.644, 9.193], [7.82, 4.75, 7.184], [2.595, 2.684, 7.46], [5.491, 1.182, 6.297], [4.113, 0.438, 13.506], [6.987, 9.019, 12.037], [6.618, 1.065, 12.7], [6.685, 9.646, 9.639], [7.615, 5.301, 8.702], [2.109, 6.927, 8.44], [10.08, 1.79, 8.297], [8.814, 7.891, 10.422], [6.416, 6.373, 8.91], [4.412, 10.348, 8.259], [3.906, 3.559, 7.779], [4.159, 0.345, 6.723], [9.04, 0.225, 11.984], [9.332, 5.666, 15.133], [9.396, 4.462, 7.02], [4.13, 5.498, 12.612], [4.819, 0.6, 10.854], [6.806, 7.455, 6.414], [1.114, 6.364, 7.308], [6.284, 1.548, 8.794], [2.072, 2.208, 8.896], [2.573, 7.153, 5.279], [4.028, 4.717, 8.9], [5.128, 5.672, 8.247], [0.166, 3.624, 10.34], [10.12, 8.314, 9.502], [6.64, 1.864, 7.228], [7.368, 5.939, 6.158], [4.482, 2.752, 12.484], [1.372, 8.757, 13.51], [0.063, 2.792, 12.99], [10.471, 10.439, 11.278], [9.496, 8.738, 6.486], [3.752, 9.564, 5.831], [1.523, 3.654, 6.787], [4.994, 1.192, 12.407], [0.581, 2.236, 9.551], [4.413, 4.119, 10.336], [0.493, 5.216, 5.091], [6.313, 7.081, 10.403], [6.892, 3.44, 6.951], [2.835, 8.132, 13.446], [9.544, 8.254, 8.047], [1.056, 6.641, 5.716], [10.427, 5.351, 12.515], [10.25, 9.874, 9.796], [0.779, 1.277, 10.885], [3.296, 7.754, 7.695], [2.926, 1.389, 6.57], [8.011, 1.134, 6.831], [0.87, 9.365, 12.06], [3.826, 4.133, 11.866], [10.473, 7.84, 5.534], [5.292, 7.533, 5.798], [9.605, 1.288, 6.803], [10.063, 10.273, 6.421], [5.513, 0.27, 9.418], [0.107, 3.94, 6.083], [7.954, 8.522, 5.944], [10.096, 2.412, 5.694], [7.284, 8.435, 10.539], [2.266, 10.135, 16.903], [3.702, 0.802, 19.206], [1.933, 4.002, 22.092], [8.653, 0.5, 23.474], [5.008, 4.816, 17.157], [4.651, 7.506, 21.899], [3.406, 0.503, 23.484], [6.067, 2.252, 22.373], [5.161, 7.922, 14.966], [5.791, 0.284, 19.381], [9.531, 0.855, 19.778], [9.904, 4.005, 21.888], [0.753, 2.283, 20.272], [9.902, 0.503, 21.892], [4.702, 2.256, 23.85], [6.902, 6.798, 13.621], [4.652, 0.506, 21.896], [0.82, 5.753, 22.374], [7.163, 4.802, 17.561], [2.273, 6.119, 16.679], [8.8, 2.788, 19.489], [9.901, 7.504, 21.889], [1.932, 7.504, 22.094], [7.972, 7.585, 18.682], [9.95, 2.255, 23.848], [7.51, 9.254, 23.898], [7.51, 5.748, 23.903], [5.967, 7.605, 19.021], [6.067, 9.253, 22.376], [10.183, 4.317, 17.358], [4.419, 6.392, 18.256], [2.259, 2.253, 23.909], [9.699, 7.451, 19.769], [0.475, 0.378, 16.205], [2.018, 4.29, 18.628], [2.26, 9.253, 23.908], [6.145, 2.194, 20.307], [3.404, 7.503, 23.485], [7.182, 0.502, 22.082], [4.652, 4.01, 21.898], [1.932, 0.503, 22.095], [5.559, 5.548, 15.328], [0.819, 2.252, 22.377], [5.231, 3.547, 18.593], [8.784, 6.017, 17.209], [0.079, 7.078, 18.018], [9.951, 9.249, 23.848], [8.656, 7.499, 23.475], [7.028, 4.001, 19.55], [7.509, 2.25, 23.897], [2.104, 10.17, 18.868], [2.147, 6.532, 18.57], [0.818, 9.252, 22.377], [1.696, 4.112, 16.545], [7.182, 4.003, 22.083], [5.991, 9.087, 20.354], [0.307, 0.677, 18.218], [2.631, 8.328, 19.16], [7.179, 7.5, 22.09], [3.404, 4.002, 23.485], [9.951, 5.75, 23.845], [8.655, 4.0, 23.473], [0.791, 5.945, 20.212], [0.202, 9.33, 20.095], [4.702, 5.753, 23.86], [9.002, 1.31, 15.47], [2.259, 5.753, 23.905], [10.465, 4.055, 19.473], [8.901, 5.408, 19.431], [6.25, 5.763, 20.211], [4.704, 9.255, 23.854], [6.065, 5.75, 22.381], [9.199, 9.655, 16.407], [2.084, 1.737, 13.563], [8.156, 0.014, 15.673], [6.337, 6.878, 15.003], [9.544, 3.326, 14.888], [4.976, 7.638, 12.555], [3.614, 3.777, 16.177], [7.804, 0.251, 19.157], [3.542, 2.982, 19.988], [7.285, 7.149, 16.186], [1.092, 2.256, 15.712], [6.771, 0.267, 16.171], [0.371, 7.539, 13.998], [5.383, 9.282, 17.987], [3.266, 6.196, 14.622], [2.204, 3.804, 11.977], [4.593, 9.905, 15.892], [1.143, 10.106, 14.428], [8.009, 9.845, 14.237]]}, "structure_after_r2SCAN": {"cell_angstrom": [10.5, 10.5, 29.0], "elements": "Si Si O O Si O Si O Si Si O O O O O O Si O O Si O O Si O O O O O Si O O O O Si O O Si Si O O Si O Si Si O O Si Si O O O O O O Si O O O O O O O Si O O Si O Si Si O O Si O O O Hf Hf O Hf Hf O Hf Hf O O O O O O Hf O O O O O O O O O Hf Hf O O O Hf Hf O O O Hf O O O O Hf O Hf O O Hf Hf O Hf Hf Hf Hf O O O O O Hf O Hf O O O O O Hf O O O Hf O Ca P P Ca Ca O O Ca O O O O O Ca O Ca O O", "tags": "1010111100011110001000011011000000011001111000111010100111000110000100011122122211121221221112212221211211121222212111221211212111222211212111221111111111111111111", "positions_angstrom": [[0.679, 3.796, 11.922], [3.743, 7.962, 6.131], [1.514, 4.742, 14.558], [6.683, 7.696, 8.026], [0.348, 5.772, 14.008], [1.111, 7.674, 9.507], [7.746, 10.302, 12.844], [2.734, 5.644, 9.196], [7.82, 4.75, 7.184], [2.595, 2.684, 7.46], [5.491, 1.182, 6.297], [4.366, 0.372, 13.533], [7.141, 8.98, 12.065], [6.779, 1.061, 12.56], [6.72, 9.63, 9.657], [7.615, 5.301, 8.702], [2.109, 6.927, 8.44], [10.08, 1.79, 8.297], [8.806, 7.728, 10.385], [6.416, 6.373, 8.91], [4.412, 10.348, 8.259], [3.906, 3.559, 7.779], [4.159, 0.345, 6.723], [9.226, 0.113, 12.3], [9.619, 5.514, 15.024], [9.396, 4.462, 7.02], [4.222, 5.405, 12.57], [4.855, 0.555, 10.85], [6.806, 7.455, 6.414], [1.114, 6.364, 7.308], [6.284, 1.548, 8.794], [2.072, 2.208, 8.896], [2.573, 7.153, 5.279], [4.028, 4.717, 8.9], [5.128, 5.672, 8.247], [0.184, 3.52, 10.353], [10.092, 8.278, 9.518], [6.64, 1.864, 7.228], [7.368, 5.939, 6.158], [4.603, 2.685, 12.451], [1.619, 8.627, 13.319], [0.246, 2.68, 12.974], [10.505, 10.33, 11.348], [9.496, 8.738, 6.486], [3.752, 9.564, 5.831], [1.523, 3.654, 6.787], [5.147, 1.141, 12.384], [0.594, 2.155, 9.561], [4.501, 4.089, 10.288], [0.493, 5.216, 5.091], [6.315, 7.088, 10.395], [6.892, 3.44, 6.951], [3.116, 8.125, 13.17], [9.544, 8.254, 8.047], [1.056, 6.641, 5.716], [10.659, 5.266, 12.438], [10.023, 9.834, 9.896], [0.822, 1.128, 10.836], [3.296, 7.754, 7.695], [2.926, 1.389, 6.57], [8.011, 1.134, 6.831], [0.915, 9.126, 11.906], [3.935, 4.047, 11.822], [10.473, 7.84, 5.534], [5.292, 7.533, 5.798], [9.605, 1.288, 6.803], [10.063, 10.273, 6.421], [5.539, 0.249, 9.414], [0.107, 3.94, 6.083], [7.954, 8.522, 5.944], [10.096, 2.412, 5.694], [7.336, 8.413, 10.545], [2.547, 9.728, 16.605], [4.188, 0.406, 18.757], [2.373, 3.659, 21.848], [9.093, 0.158, 23.23], [5.288, 4.462, 16.971], [5.091, 7.164, 21.654], [3.846, 0.16, 23.239], [6.507, 1.91, 22.129], [5.381, 7.713, 14.836], [6.391, -0.077, 18.836], [10.008, 0.512, 19.604], [10.344, 3.662, 21.643], [1.205, 1.936, 20.032], [10.342, 0.161, 21.647], [5.142, 1.914, 23.606], [7.122, 6.598, 13.509], [5.092, 0.164, 21.651], [1.26, 5.41, 22.129], [7.502, 4.417, 17.305], [2.734, 5.752, 16.558], [9.223, 2.416, 19.254], [10.341, 7.161, 21.644], [2.372, 7.162, 21.849], [8.337, 7.227, 18.512], [10.39, 1.913, 23.603], [7.95, 8.911, 23.653], [7.95, 5.406, 23.658], [6.296, 7.234, 18.913], [6.507, 8.91, 22.131], [10.528, 4.007, 17.151], [4.741, 5.975, 18.199], [2.699, 1.91, 23.665], [10.099, 7.165, 19.555], [0.745, 0.101, 16.04], [2.377, 3.918, 18.444], [2.7, 8.911, 23.664], [6.611, 1.772, 20.007], [3.844, 7.16, 23.241], [7.622, 0.16, 21.838], [5.092, 3.668, 21.654], [2.372, 0.16, 21.851], [5.702, 5.336, 15.161], [1.259, 1.91, 22.133], [5.586, 3.231, 18.415], [9.065, 5.731, 17.097], [0.47, 6.764, 17.822], [10.391, 8.906, 23.604], [9.096, 7.157, 23.23], [7.418, 3.62, 19.312], [7.949, 1.908, 23.652], [2.542, 9.819, 18.596], [2.57, 6.195, 18.452], [1.258, 8.91, 22.132], [2.06, 3.807, 16.41], [7.622, 3.66, 21.839], [6.395, 8.852, 20.069], [0.738, 0.332, 18.013], [3.088, 7.999, 18.934], [7.619, 7.158, 21.846], [3.844, 3.66, 23.24], [10.391, 5.408, 23.6], [9.095, 3.658, 23.228], [1.186, 5.616, 19.991], [0.689, 8.988, 19.873], [5.142, 5.411, 23.615], [9.16, 1.18, 15.522], [2.699, 5.411, 23.66], [10.849, 3.711, 19.277], [9.278, 5.057, 19.213], [6.673, 5.383, 19.993], [5.144, 8.913, 23.61], [6.505, 5.408, 22.137], [9.406, 9.427, 16.231], [2.333, 1.677, 13.534], [8.317, -0.068, 15.825], [6.537, 6.636, 14.888], [9.811, 3.164, 14.95], [5.202, 7.467, 12.487], [3.939, 3.315, 16.029], [8.382, -0.26, 18.967], [3.984, 2.504, 19.78], [7.48, 6.83, 16.079], [1.347, 1.969, 15.588], [7.081, 0.225, 16.665], [0.814, 7.334, 13.973], [5.771, 8.758, 17.689], [3.411, 6.236, 14.529], [2.337, 3.663, 11.848], [4.842, 9.694, 15.779], [1.36, 9.99, 14.182], [7.703, 9.937, 14.421]]}, "run_times": ["melt and quench of 2 cells with the learned potential PET-MAD, 64 runs (163 atoms): 2,156 to 5,299 s each on 4 vCPUs (AMD EPYC, Intel Xeon).", "r²SCAN relaxation, 128 runs (163 atoms): 114 to 1,486 s each on 16 vCPUs (AMD EPYC, Intel Xeon).", "HSE06 single point, 4 runs (163 atoms): 415 to 686 s each on 16 vCPUs (AMD EPYC, Intel Xeon)."]}